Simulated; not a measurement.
{"formula": "CuC2S2O6F6", "space_group": "P-1", "property": "refractive index and optical absorption", "method": {"name": "r²SCAN+rVV10 by independent particles, moved to HSE06's gap, without excitons, local fields, phonons or spin–orbit coupling", "program": "dft", "known_error": "We have no test on magnets, and in our tests on 54 other crystals with direct gaps over 1.2 eV, it missed the refractive index measured below the gap by 3% on average."}, "notes": ["The onsets share the error of HSE06's gap. In our tests on nine magnetic oxides of copper, HSE06's gap was always wider than the measured one, by 1.4 eV on average.", "The remaining notes are on the crystal's structure and ground state.", "r²SCAN binds monovalent Cu in oxides too weakly against divalent Cu and the metal, by about 0.1 eV for each Cu atom in our test against measurement. So it makes Cu₂O unstable against CuO and Cu, though the real one is stable.", "Without a U, the gap in r²SCAN+rVV10 of a compound with moments on an open d shell can be several times too narrow.", "r²SCAN+rVV10 can choose the wrong magnetic order, or give one to a crystal that really has none."], "caution": "Some of these results are doubtful; see the notes after them.", "structure": {"cell": {"a": 4.723, "b": 4.868, "c": 10.525, "alpha": 87.84, "beta": 77.39, "gamma": 61.93}, "sites": [["Cu", "1a", 0, 0, 0], ["C", "2i", 0.4438, 0.7936, 0.336], ["S", "2i", 0.4492, 0.2722, 0.8437], ["O", "2i", 0.1393, 0.2574, 0.8815], ["O", "2i", 0.2747, 0.994, 0.1171], ["O", "2i", 0.4189, 0.5745, 0.869], ["F", "2i", 0.1607, 0.7896, 0.3825], ["F", "2i", 0.3194, 0.4334, 0.6162], ["F", "2i", 0.4133, 0.0675, 0.3706]], "relaxed_in": "r²SCAN+rVV10", "starting_structure": "a measured one from the Crystallography Open Database"}, "values": {"refractive_index_at_long_wavelengths": 1.54, "electronic_permittivity": 2.37, "refractive_index_at_589_nm": 1.55, "refractive_index_at_589_nm_by_polarisation": {"at 33° from c": 1.5, "at 55° from b": 1.56, "at 21° from a": 1.59}, "birefringence_at_long_wavelengths": 0.084, "birefringence_at_589_nm": 0.093, "abbe_number": 54, "onset_of_direct_absorption_at_1_per_μm_eV": 4.11, "onset_above_band_gap_eV": 0.03, "onset_of_direct_absorption_at_10_per_μm_eV": 5.1, "direct_absorption_at_589_nm_per_μm": 0, "efficiency_of_an_ideal_solar_cell_0.5_μm_thick_by_direct_absorption_percent": 0.0}, "ground_state": {"method": "r²SCAN+rVV10", "program": "dft", "energy_above_hull_meV_per_atom": 128, "magnetic_order": "antiferromagnetic"}, "notes_on_the_results": {"notes": ["Every transition is moved up by 2.87 eV, which makes the least direct gap 4.11 eV, as in HSE06. The band gap in HSE06 is 4.09 eV, and without phonons nothing is absorbed between the two.", "The transition across r²SCAN+rVV10's least direct gap is forbidden or nearly so: its Kane energy 2|p|²/m is under 0.01 eV. No transition at that point up to 3.0 eV higher has a mean Kane energy of 1 eV.", "Some polarisation reaches 1 per μm at 4.11 eV, and each has done so by 8.72 eV. But they don't all reach it at once until 9.53 eV.", "Up to 11 eV, the mean ε₂, smoothed, has peaks of 0.55 at 5.1 eV, 0.90 at 6.4 eV and 0.30 at 8.4 eV.", "The shift exceeds the gap that it corrects, so the strength of the absorption near the edge is uncertain. Where that absorption is strong, the index is uncertain too, even at long wavelengths. In a magnet one shift for all transitions is crude, and those within an ion's own shell, which colour many such crystals, are missing. Local fields would lower the index and the absorption most for light polarised perpendicular to its layers. In our tests on four layered semiconductors, that index less the one within the layers was 0.2 to 0.6 too high, so a large birefringence may be half the real one, and a small one many times too small or of the wrong sign.", "The remaining notes are on the crystal's structure and ground state.", "Its volume ends 6% smaller than in the measured structure from which it began. The calculation leaves out thermal and zero-point expansion."]}, "run_times": {"this_property": ["HSE06 single point with band energies (34 atoms, 20 k-points, bands at 4 k-points, spin-polarised): 80 s on 16 vCPUs (AMD EPYC).", "r²SCAN+rVV10 single point with independent-particle optics, 2 runs (34 atoms, 96 k-points, spin-polarised): 47 s (1 k-point for the optics, 43 empty bands) and 29 min (94 empty bands) on 16 vCPUs (AMD EPYC).", "Together these used 8.3 vCPU-hours."]}}